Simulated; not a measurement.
{"formula": "Y2RhPd3Ge4", "space_group": "P-4m2", "property": "electric field gradients and quadrupole couplings", "method": {"name": "r²SCAN", "program": "our DFT code", "known_error": "In our tests on 74 crystals, 83 quadrupole couplings of various elements lay typically 10% from the measured ones, and within 25% four times in five, though small ones can be far off."}, "notes": ["The gradients are for atoms at rest. Vzz is the tensor's principal value of largest size. A coupling is the size of eQVzz/h, for the isotope's tabulated quadrupole moment Q (Stone, IAEA, INDC(NDS)-0833, 2021). A site's number counts its element's sites in the structure's order."], "caution": "Some of these results are doubtful; see the notes after them.", "structure": {"cell": {"a": 4.113, "c": 10.651}, "sites": [["Y", "2g", 0, 0.5, 0.2459], ["Rh", "1a", 0, 0, 0], ["Pd", "1b", 0.5, 0.5, 0], ["Pd", "2g", 0, 0.5, 0.6394], ["Ge", "1c", 0.5, 0.5, 0.5], ["Ge", "1d", 0, 0, 0.5], ["Ge", "2g", 0, 0.5, 0.8674]], "relaxed_in": "r²SCAN", "starting_structure": "a calculated one from the Alexandria database"}, "values": {"sites": {"Y": {"Vzz_1e21_V_per_m2": 2.73, "asymmetry": 0.14}, "Rh": {"Vzz_1e21_V_per_m2": -2.65, "asymmetry": 0.0}, "Pd1": {"Vzz_1e21_V_per_m2": 0.78, "asymmetry": 0.0, "isotope": "105Pd", "quadrupole_coupling_size_MHz": 12.5, "highest_NQR_line_MHz": 3.76}, "Pd2": {"Vzz_1e21_V_per_m2": -2.03, "asymmetry": 0.01, "isotope": "105Pd", "quadrupole_coupling_size_MHz": 32.4, "highest_NQR_line_MHz": 9.72}, "Ge1": {"Vzz_1e21_V_per_m2": -8.14, "asymmetry": 0.0, "Vzz_axis": "along c", "isotope": "73Ge", "quadrupole_coupling_size_MHz": 38.6, "highest_NQR_line_MHz": 6.43}, "Ge2": {"Vzz_1e21_V_per_m2": -8.34, "asymmetry": 0.0, "Vzz_axis": "along c", "isotope": "73Ge", "quadrupole_coupling_size_MHz": 39.5, "highest_NQR_line_MHz": 6.59}, "Ge3": {"Vzz_1e21_V_per_m2": -3.17, "asymmetry": 0.99, "isotope": "73Ge", "quadrupole_coupling_size_MHz": 15.0, "highest_NQR_line_MHz": 2.29}}}, "ground_state": {"method": "r²SCAN", "program": "our DFT code", "energy_above_hull_meV_per_atom": 46, "magnetic_order": "none"}, "notes_on_the_results": {"notes": ["By Löwdin's projections, Ge1's p orbital along the axis of Vzz holds 1.12 electrons, and the two across it 0.88 each on average; Ge2's p orbital along the axis of Vzz holds 1.12 electrons, and the two across it 0.88 each on average; Ge3's p orbital along the axis of Vzz holds 1.03 electrons, and the two across it 1.01 each on average. These counts move charge from anions to cations, so they compare only between sites with like neighbours, and to about 0.03 electron. In our tests such counts followed large changes of a gradient, but not always those of about 10%.", "The gradient at Pd1 and Pd2 is what is left of large parts that cancel. In our repeats of gradients over 0.3 × 10²¹ V/m² that passed our other checks, our DFT code's and VASP's sizes differed by over a quarter at 3 of 36 sites of Pd and 12 of 55 of Pt.", "At Y, Rh, Pd1 and Pd2, a coarser mesh of k-points may change the gradient by up to a quarter, or by 0.04 × 10²¹ V/m² where it is small.", "Where the asymmetry is near 1, Vzz's sign and axis say little."]}, "run_times": {"this_property": ["Our DFT code, r²SCAN single point with electric field gradients (10 atoms, 2,250 k-points): 34 s on 16 vCPUs (AMD EPYC).", "Our DFT code, r²SCAN single point with electric field gradients (10 atoms, 968 k-points): 52 s on 4 vCPUs (AMD EPYC).", "Our DFT code, r²SCAN single point (10 atoms, 486 k-points): 42 s on 4 vCPUs (AMD EPYC).", "Together these used 15 vCPU-minutes."]}}